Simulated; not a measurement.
{"formula": "RhPt6Cu2", "space_group": "P4_2/mnm", "property": "Bader charges", "method": {"name": "r²SCAN, with Bader's analysis of the density", "program": "our DFT code", "known_error": "In our tests on over 100 crystals, our DFT code's and VASP's mean charges of an element differed by 0.01 e in the median, and by about 0.3 e at most, in perchlorates, where our DFT code's match a calculation with all the electrons."}, "notes": ["A Bader charge is not an oxidation state: in a salt it's usually smaller, and in an alloy it also counts how the atoms share the space.", "Our own script averages the atoms' charges, and gives any maximum of the density on a bond between two like atoms of a non-metal or metalloid to those atoms.", "Electrons between the atoms, as in an electride, count as an atom's unless the density has a maximum there.", "The values leave out spin–orbit coupling."], "values": {"mean_charges_e": {"Rh": 0.18, "Pt": -0.18, "Cu": 0.45}, "mean_basin_volumes_Å3": {"Rh": 13.7, "Pt": 15.9, "Cu": 10.0}}, "structure": {"cell": {"a": 8.219, "c": 3.83}, "sites": [["Rh", "2a", 0, 0, 0], ["Pt", "4f", 0.3386, 0.3386, 0], ["Pt", "8i", 0.0018, 0.6722, 0], ["Cu", "4g", 0.3316, 0.6684, 0]], "relaxed_in": "r²SCAN", "starting_structure": "a calculated one from the Alexandria database"}, "ground_state": {"method": "r²SCAN", "program": "our DFT code", "energy_above_hull_meV_per_atom": 44, "magnetic_order": "none"}, "run_times": {"this_property": ["Our DFT code, r²SCAN single point with Bader charges (18 atoms, 350 k-points): 2.1 min on 4 vCPUs (Intel Xeon)."]}}